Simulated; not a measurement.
{"formula": "PdPt6Sb", "space_group": "P4/mmm", "property": "electric field gradients and quadrupole couplings", "method": {"name": "r²SCAN", "program": "our DFT code", "known_error": "These runs use's own PAW data, which differ from the ground state's."}, "notes": ["The gradients are for atoms at rest. Vzz is the tensor's principal value of largest size. A coupling is the size of eQVzz/h, for the isotope's tabulated quadrupole moment Q (Stone, IAEA, INDC(NDS)-0833, 2021). A site's number counts its element's sites in the structure's order.", "Spin–orbit coupling is left out, which can move the gradients at and beside Pt and Sb. In our tests it moved some heavy elements' by next to nothing, and Bi's in Bi₂Se₃ by over half."], "caution": "Some of these results are doubtful; see the notes after them.", "structure": {"cell": {"a": 4.003, "c": 7.903}, "sites": [["Pd", "1a", 0, 0, 0], ["Pt", "1c", 0.5, 0.5, 0], ["Pt", "1d", 0.5, 0.5, 0.5], ["Pt", "4i", 0, 0.5, 0.2472], ["Sb", "1b", 0, 0, 0.5]], "relaxed_in": "r²SCAN", "starting_structure": "a calculated one from the Alexandria database"}, "values": {"sites": {"Pd": {"Vzz_1e21_V_per_m2": -4.4, "asymmetry": 0.0, "isotope": "105Pd", "quadrupole_coupling_size_MHz": 70.2, "highest_NQR_line_MHz": 21.1}, "Pt1": {"Vzz_1e21_V_per_m2": 2.93, "asymmetry": 0.0, "Vzz_axis": "along c"}, "Pt2": {"Vzz_1e21_V_per_m2": -18.3, "asymmetry": 0.0, "Vzz_axis": "along c"}, "Pt3": {"Vzz_1e21_V_per_m2": -7.85, "asymmetry": 0.15, "Vzz_axis": "at right angles to c"}, "Sb": {"Vzz_1e21_V_per_m2": -2.65, "asymmetry": 0.0, "isotope": "121Sb", "quadrupole_coupling_size_MHz": 34.8, "highest_NQR_line_MHz": 10.5}}}, "ground_state": {"method": "r²SCAN", "program": "our DFT code", "energy_above_hull_meV_per_atom": 68, "magnetic_order": "none"}, "notes_on_the_results": {"notes": ["By Löwdin's projections in our DFT code, Pt1's d orbitals hold 8.97 electrons, and dxy + dx²−y² − (dxz + dyz)/2 − dz² is +0.07, with z along the axis of Vzz; Pt2's d orbitals hold 9.09 electrons, and dxy + dx²−y² − (dxz + dyz)/2 − dz² is 0.00, with z along the axis of Vzz; Pt3's d orbitals hold 9.02 electrons, and dxy + dx²−y² − (dxz + dyz)/2 − dz² is +0.03, with z along the axis of Vzz. These counts move charge from anions to cations, so they compare only between sites with like neighbours, and to about 0.03 electron. A positive imbalance makes Vzz more positive, but uneven p orbitals, which aren't counted, often outweigh it.", "The gradient at Pd, Pt1, Pt2 and Pt3 is what is left of large parts that cancel. In our repeats of gradients over 0.3 × 10²¹ V/m² that passed our other checks, our DFT code's and VASP's sizes differed by over a quarter at 3 of 36 sites of Pd.", "At Pd and Sb, a coarser mesh of k-points may change the gradient by up to a quarter, or by 0.04 × 10²¹ V/m² where it is small.", "We haven't compared a gradient at Pt1, Pt2 and Pt3 with measurement, so the known error doesn't cover it."]}, "run_times": {"this_property": ["Our DFT code, r²SCAN single point with electric field gradients (8 atoms, 3,150 k-points): 1.7 min on 4 vCPUs (Intel Xeon).", "Our DFT code, r²SCAN single point with electric field gradients on a coarser k-mesh as a check (8 atoms, 1,440 k-points): 47 s on 4 vCPUs (Intel Xeon).", "Our DFT code, r²SCAN single point (8 atoms, 810 k-points): 19 s on 4 vCPUs (AMD EPYC).", "Together these used 11 vCPU-minutes."]}}